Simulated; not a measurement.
{"step": "RuO2* → RuO* + O*", "covered_by": "C*, 4 in the cell, or 3.9 a nm²", "face": "Ru(0001)", "about": "Part of a network of reactions for the thermal atomic layer deposition of Ru on itself. The slab was cut from the crystal at rev-vdW-DF2's lattice (a = 2.711, c = 4.276 Å), and is 6.4 Å thick, with its lowest 50% of atoms held. In rev-vdW-DF2's tests of this slab with Cl, CO and an adatom, a finer k-mesh than the energies' moved an energy of adsorption by up to 0.01 eV (0.5%), a wider cell (where the site was the same) by 0.01 eV (0.6%), and more held layers by 0.07 eV (3.3%), where the percentages are of those energies' mean size.", "method": "Plane-wave PAW DFT in our DFT code. rev-vdW-DF2 made the structures and vibrations, from starts that learned potentials proposed, and r²SCAN+rVV10, optB88-vdW and RPBE are single points on those structures. optB88-vdW is close kin to rev-vdW-DF2, so their agreement shows little. RPBE has no dispersion, so it binds large fragments too weakly, to the slab and to each other. A star marks what is adsorbed. Energies are electronic, with no zero-point energy unless they say so. PET-MAD ran with D3 dispersion. The slab is Ru64, with its lowest 32 atoms held, in a cell of 1.02 nm² by 22.5 Å, with a dipole correction. Its k-mesh is 2×2 shifted for structures and 3×3 shifted for energies, which are extrapolated from a Gaussian smearing of 0.2 eV. Each energy had a search for lower electronic states. rev-vdW-DF2's also tested for a magnet, and the other methods have spin only where it found one. In a bond or a structure the slab's atoms are marked (s) and the layer's (l), and z is from the slab's highest atom under the layer alone. Atoms count as bonded within 1.22 times the sum of their covalent radii plus 0.1 Å, and hollows of different stacking aren't told apart. Wavenumbers are with the slab held still, so by the reduced mass the stretch of a bond to one of its atoms is too low, by up to about half where that atom is much the lighter. The layer is held still too, so the stretch of a heavy atom's bond to one of its light atoms can be several times too low. The layer's copies are spectators, and whatever the equation names is added to them. Every structure has that same count, which stay whole on the slab but are arranged anew, and its energy is taken against the layer alone, as its own search arranged it, which needn't be the lowest way. What is added can squeeze the spectators into the rest of a small cell, which can cost more than on a wide face at this coverage. Only a metal atom that is added, bare or in a complex, may bond to spectators, and not if one of its ligands is their like. Any other bond to one counts as another species, and so as another step. Whether such a layer would form, or last at a process's temperature, isn't tested here. Each reactant and product is at its lowest found, in a cell of its own with the whole layer.", "the_layer_alone_in_rev-vdW-DF2": {"copies_by_their_bonds": {"C to 3 Ru": 4}}, "search": "The learned potential PET-MAD began 18 scans and 40 guesses with the bonds half made, tried tops in 64 further arrangements of the spectators, and refined the lowest. A further search put DFT's top on the clean face among the spectators. DFT tried only the lowest few paths, and a lower one may exist. Moves between sites, of the spectators too, are taken to be faster than the step.", "known_errors": ["Against 15 barriers of small molecules on Ru, Rh, Ir and NiAl, derived from measurements (three are those of functionals that match molecular beams, one of them RPBE), the mean absolute error was 0.41 eV (46% of the mean size) in rev-vdW-DF2, 0.50 (55%) in r²SCAN+rVV10, 0.35 (39%) in optB88-vdW and 0.16 (18%) in RPBE. On average rev-vdW-DF2 put the 7 from the gas 0.56 eV (77%) too low, the 5 splittings on the surface 0.29 eV (31%) too low and the 3 recombinations 0.28 eV (22%) too high. In rev-vdW-DF2, 29 differences between them of over 0.2 eV (0.87 on average) were 58% off, and 86% had the right sign. So rev-vdW-DF2 missed our pass mark (0.2 eV and 25%, with differences under 50% off and 85% right in sign). RPBE met it. Trends between faces are barely tested. No measured case had a halogen, a precursor or a large ligand, or was on Mo or a silicide.", "In all 26 whole reactions that were checked against tabulated enthalpies (of metal halides, carbonyls and RuO₄), all four methods put the way from the gaseous precursor to the film too far uphill, by a mean 1.6 to 1.9 eV a molecule (47% to 57% of the mean size). Their spread doesn't show this error, and how it's shared among the steps is unknown.", "That check is of clean faces. Among spectators only two values were checked, water's binding among O on Ru and CO's barrier to burning among O on Rh (with 0.44 of a layer, against the measured 0.5), and the mean absolute error was 0.18 eV (20% of the mean size) in rev-vdW-DF2, 0.33 (37%) in r²SCAN+rVV10, 0.18 (21%) in optB88-vdW and 0.27 (30%) in RPBE. These are too few for a pass.", "A lower arrangement may exist. A fragment that is no step's reactant has seldom had such a start.", "Of 161 random states and tops on covered faces, a search twice as long from another seed found one lower by over 0.1 eV for 29 (18%), by 1.12 eV at most, and only a higher one for 25. It found one for 1 of the 2 that had none.", "In 14 random cases with no spin in the narrower cells, VASP's r²SCAN+rVV10 gave the saddles' heights over their two ends within 0.008 eV of this program's on average (1.0% of their mean size), and 0.04 eV at worst."], "outcome": "The top is a saddle that was converged on DFT's forces, with a negative curvature along its mode. DFT relaxations from its two sides gave the structures before and after it. Those could stop at 0.05 eV/Å, so either may be a shelf and no true minimum.", "top_above_the_reactants_eV": {"covered": {"rev-vdW-DF2": 0.36, "r²SCAN+rVV10": 0.4, "optB88-vdW": 0.37, "RPBE": 0.34, "range": "0.06 eV, 16% of their mean size (0.04 eV without RPBE)"}, "clean": {"rev-vdW-DF2": 0.2, "r²SCAN+rVV10": 0.19, "optB88-vdW": 0.2, "RPBE": 0.21}}, "top_above_the_free_molecule_eV": {"covered": {"rev-vdW-DF2": -4.31, "r²SCAN+rVV10": -4.58, "optB88-vdW": -4.21, "RPBE": -3.16, "range": "1.42 eV, 35% of their mean size (0.37 eV without RPBE)", "signs": "agree"}, "clean": {"rev-vdW-DF2": -4.83, "r²SCAN+rVV10": -5.32, "optB88-vdW": -4.76, "RPBE": -3.33}}, "top_above_the_products_eV": {"covered": {"rev-vdW-DF2": 0.44, "r²SCAN+rVV10": 0.44, "optB88-vdW": 0.42, "RPBE": 0.45, "range": "0.03 eV, 7% of their mean size (0.02 eV without RPBE)"}, "clean": {"rev-vdW-DF2": 0.62, "r²SCAN+rVV10": 0.6, "optB88-vdW": 0.61, "RPBE": 0.92}}, "reaction_energy_eV": {"covered": {"rev-vdW-DF2": -0.08, "r²SCAN+rVV10": -0.04, "optB88-vdW": -0.05, "RPBE": -0.12, "range": "0.08 eV, of values near zero (0.04 eV without RPBE)", "signs": "agree"}, "clean": {"rev-vdW-DF2": -0.41, "r²SCAN+rVV10": -0.41, "optB88-vdW": -0.41, "RPBE": -0.72}}, "rise_of_the_top_from_the_clean_face_eV": {"rev-vdW-DF2": 0.52, "r²SCAN+rVV10": 0.74, "optB88-vdW": 0.55, "RPBE": 0.17, "range": "0.57 eV, 115% of their mean size (0.22 eV without RPBE)", "signs": "agree"}, "rates": {"about": "By transition-state theory, at kT/h over the highest in free energy of the top and the two sides, with no tunnelling, diffusion or count of equivalent paths. Where two fragments meet, a constant is per site, and is to be multiplied by both coverages. The adsorbate's atoms vibrate harmonically on a rigid slab, with imaginary modes and those under 50 cm⁻¹ raised to that, which understates the entropy of what is loosely bound. They leave out the layer's own vibrations and the entropy of its arrangements.", "°C": [200, 300, 400], "forward": {"rev-vdW-DF2_zero_point_change_to_the_top_eV": -0.02, "rev-vdW-DF2_prefactor_over_the_top_at_300_°C_per_s": "8.7e+12", "log10_rate_constant_per_s": {"rev-vdW-DF2": [9.2, 9.9, 10.4], "r²SCAN+rVV10": [8.9, 9.6, 10.1], "optB88-vdW": [9.2, 9.9, 10.3], "RPBE": [9.5, 10.1, 10.6], "range": [0.6, 0.5, 0.5], "range_without_RPBE": [0.3, 0.3, 0.3]}}, "backward": {"rev-vdW-DF2_zero_point_change_to_the_top_eV": -0.02, "rev-vdW-DF2_prefactor_over_the_top_at_300_°C_per_s": "6.8e+12", "log10_rate_constant_per_s": {"rev-vdW-DF2": [8.3, 9.1, 9.7], "r²SCAN+rVV10": [8.3, 9.1, 9.7], "optB88-vdW": [8.5, 9.3, 9.8], "RPBE": [8.2, 9.0, 9.6], "range": [0.3, 0.3, 0.2], "range_without_RPBE": [0.2, 0.2, 0.1]}}, "from_the_gas": {"about": "Of an ideal gas that is trapped at every collision, and then either leaves or takes this step, on 15 sites a nm². It assumes a free way to where the path begins, which may be a ready hole in the layer, so the real chance may be orders of magnitude lower.", "collisions_per_site_and_s_at_10_Pa": [7000.0, 6400.0, 5900.0], "log10_chance_per_collision_if_the_way_in_is_free": {"rev-vdW-DF2": [0.0, 0.0, 0.0], "r²SCAN+rVV10": [0.0, 0.0, 0.0], "optB88-vdW": [0.0, 0.0, 0.0], "RPBE": [0.0, 0.0, 0.0], "range": [0.0, 0.0, 0.0], "range_without_RPBE": [0.0, 0.0, 0.0]}}}, "in_rev-vdW-DF2": {"apart": {"RuO2*": "Ru to 3 Ru; O to 2 Ru; Ru to a spectator's C", "RuO*": "Ru to 3 Ru; Ru to a spectator's C", "O*": "O to 3 Ru"}, "along_the_path": {"before": {"eV_against_the_top_on_the_structures_mesh": -0.36, "parting_Ru1–O2_Å": 1.99, "bonded": "Ru to 3 Ru; O to 2 Ru; Ru to a spectator's C"}, "top": {"eV_against_the_top_on_the_structures_mesh": 0.0, "parting_Ru1–O2_Å": 2.55, "bonded": "Ru to 3 Ru; O to 3 Ru; Ru to a spectator's C"}, "after": {"eV_against_the_top_on_the_structures_mesh": -0.3, "parting_Ru1–O2_Å": 3.42, "bonded": "Ru to 3 Ru; O to 3 Ru; Ru to a spectator's C"}}, "at_the_top": {"bonds_to_the_slab_Å": {"Ru1–Ru(s)": [2.54, 2.69, 2.71], "O2–Ru(s)": [2.02, 2.03, 2.26]}, "own_bonds_Å": {"Ru1–O3": 1.68}, "bader_charge_e": -0.47, "bader_charges_e": {"Ru1": 0.97, "O2": -0.83, "O3": -0.61}, "work_function_eV": {"the_layer_alone": 5.69, "with_it": 6.06}, "wavenumbers_cm-1": "220i 53 98 147 186 230 353 518 914", "to_the_nearest_spectators_Å": ["Ru1–C(l) 1.96", "O2–C(l) 3.20", "O2–C(l) 4.28"], "structure_Å": "Ru1 0.00 0.00 2.09; O2 -2.47 0.10 1.46; O3 0.50 -0.49 3.63; Ru(s) 1.42 0.89 -0.01; Ru(s) 0.11 -1.42 -0.01; Ru(s) -1.40 0.90 -0.05; Ru(s) -2.67 -1.36 0.06; Ru(s) -3.95 0.88 -0.06; C(l) 0.06 1.73 1.19; C(l) -2.67 -3.07 1.03; C(l) -4.02 4.05 1.01"}}, "doubts": ["The barrier to getting through the layer from the gas has no estimate here, and may be what limits this step."], "run_times": ["a search for a fragment's layers with the learned potential PET-MAD (84 atoms): 787 s on 16 vCPUs (AMD EPYC).", "anneals by molecular dynamics, and relaxations with a learned potential, and not DFT (68 atoms): 75 s on one shared H100.", "relaxations with a learned potential, and not DFT (68 atoms): 1 s on one shared H100.", "rev-vdW-DF2 relaxation of a slab in our DFT code, 4 runs (68 atoms): 25 to 34 s each on 16 vCPUs (AMD EPYC).", "rev-vdW-DF2 single point on a slab in our DFT code, with a search for lower electronic states, 3 runs (68 to 71 atoms): 25 to 328 s each on 16 vCPUs (AMD EPYC, Intel Xeon).", "a search for a fragment's poses with the learned potential PET-MAD (67 atoms): 90 s on 16 vCPUs (AMD EPYC).", "a search for a step's saddles with the learned potential PET-MAD, 4 runs (67 to 71 atoms): 451 to 775 s each on 16 vCPUs (AMD EPYC).", "a search for a fragment's poses among spectators with the learned potential PET-MAD (71 atoms): 141 s on 16 vCPUs (AMD EPYC).", "rev-vdW-DF2 search for a saddle and its ends in our DFT code, with the learned potential PET-MAD choosing the steps, 2 runs (71 atoms): 757 to 993 s each on 16 vCPUs (AMD EPYC, Intel Xeon).", "r²SCAN+rVV10 single point on a slab in our DFT code, with a search for lower electronic states, 2 runs (68 to 71 atoms): 135 to 151 s each on 16 vCPUs (AMD EPYC).", "optB88-vdW single point on a slab in our DFT code, with a search for lower electronic states, 2 runs (68 to 71 atoms): 33 to 48 s each on 16 vCPUs (AMD EPYC).", "RPBE single point on a slab in our DFT code, with a search for lower electronic states, 2 runs (68 to 71 atoms): 31 to 48 s each on 16 vCPUs (AMD EPYC, Intel Xeon).", "rev-vdW-DF2 force constants of an adsorbate by finite differences in our DFT code (71 atoms): 404 s on 16 vCPUs (Intel Xeon)."]}